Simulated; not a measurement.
{"formula": "Sr3Au2Zn4", "space_group": "C2/m", "property": "Mössbauer parameters", "of": {"nucleus": "197Au"}, "method": {"name": "r²SCAN", "program": "dft", "known_error": "Those of linear gold(I) were 11 to 38% too small, and those of square-planar gold(III) up to 1.9 mm/s off, most of all where the measured one is near zero."}, "notes": ["Spin–orbit coupling is left out, which can move the gradients at and beside Au. In our tests it moved some heavy elements' by next to nothing, and Bi's in Bi₂Se₃ by over half.", "The line was fitted to shifts from −1.47 to +2.45 mm/s, so one outside that range may be further off."], "structure": {"cell": {"a": 11.638, "b": 4.488, "c": 8.904, "beta": 104.36}, "sites": [["Sr", "2a", 0, 0, 0], ["Sr", "4i", 0.3297, 0, 0.3369], ["Au", "4i", 0.39, 0, 0.7254], ["Zn", "4i", 0.0499, 0, 0.3863], ["Zn", "4i", 0.2749, 0, 0.9457]], "relaxed_in": "r²SCAN", "starting_structure": "a calculated one from the Alexandria database"}, "values": {"sites": {"Au": {"isomer_shift_mm_per_s": null, "quadrupole_splitting_mm_per_s": 2.87, "Vzz_1e21_V_per_m2": 26.9, "asymmetry": 0.17, "Vzz_axis": "at 89° to its shortest bond (to Zn)"}}}, "ground_state": {"method": "r²SCAN", "program": "dft", "energy_above_hull_meV_per_atom": 16, "magnetic_order": "none"}, "notes_on_the_results": {"notes": ["The parameters are for atoms at rest. Velocities are for the γ ray of 77.3 keV. The splitting has the sign of eQVzz, for the ground level's tabulated quadrupole moment Q of +547 mb (Stone, IAEA, INDC(NDS)-0833, 2021).", "At Au the isomer shift comes out as +5.76 mm/s.", "By Löwdin's projections in the DFT code, Au's d orbitals hold 9.73 electrons, and dxy + dx²−y² − (dxz + dyz)/2 − dz² is −0.01, with z along the axis of Vzz. These counts move charge from anions to cations, so they compare only between sites with like neighbours, and to about 0.03 electron. A positive imbalance makes Vzz more positive, but uneven p orbitals, which aren't counted, often outweigh it.", "The isomer shift is against a source in Pt, from the density at the nucleus by a straight line that is fitted to the measured shifts of 12 sites. It misses those by nearly a fifth of their range, so the shift isn't given as a value."]}, "run_times": {"this_property": ["r²SCAN single point with electric field gradients (9 atoms, 1,728 k-points): 89 s on 16 vCPUs (Intel Xeon).", "r²SCAN single point with electric field gradients on a coarser k-mesh as a check (9 atoms, 800 k-points): 61 s on 4 vCPUs (Intel Xeon).", "r²SCAN single point (9 atoms, 450 k-points): 18 s on 16 vCPUs (AMD EPYC).", "Together these used 33 vCPU-minutes."]}}